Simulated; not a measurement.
{"material": "amorphous SiO₂/largely crystalline HfO₂ with an oxide layer of 50% Ca and 50% Sc", "family": "dipole layers between amorphous silica and largely crystalline hafnia", "design": {"dopant": "Sc", "codopant": "Ca", "share": 50}, "added_cations_1e14_per_cm2": {"Ca": 3.63, "Sc": 3.63}, "method": "Learned potentials made this structure. NEP89 quenched the two films, and PET-MAD relaxed them, and then, with every mass set to 25 u, melted the middle of the stack at 5000 K, held it at 3200 K for 4.5 ps, cooled it to 1400 K in 9 ps and then to 100 K, and relaxed it. r²SCAN at 500 eV (PAW, Γ point, dipole correction) then relaxed it for up to 12 steps, towards 0.12 eV/Å. Atoms tagged 0 stayed where the potentials put them, and those tagged 2 moved as one body. The undoped stacks' and crystalline oxides' values were calculated beforehand in the DFT code, with the same PAW files. A threshold shift is the vacuum step of a blank, which is the same stack with a layer of HfO₂, less this stack's.", "check_against_measurements": "This method missed its check: for six elements, differences between mean shifts were 0.32 V off, where 0.25 was allowed and predicting no change gives 0.44. That supports a large change's direction, and not its size. The other quantities are unchecked. No measured shift was compared for Ca. Measured with Sc alone, in other stacks: −0.05 V for a whole film of its oxide, with fixed charge taken out (Adachi et al., ECS Transactions 11(4), 157, 2007).", "limits": "There is no silicon channel, gate metal or fixed charge, and the layer was put at the interface by hand. The potentials have no explicit long-range electrostatics. PET-MAD's energies favour large dipoles more than r²SCAN's do, so it probably exaggerates differences between layers. The slab's free faces can set its gap. The melt's height is fixed by an assumed volume for each oxide, which the added thickness mostly repeats.", "note": "This is one small glass. Its step scatters from glass to glass by 0.6 to 1.2 V, depending on the layer, so only the mean of many is a prediction. A state's shares are as the DFT code divides it among the atoms, and another division would give other shares.", "zero_of_the_shifts": "The blank only adds HfO₂ to HfO₂, which should shift nothing, yet its vacuum step lies 0.26 ± 0.05 V from that of the stack with no layer, for an unknown cause. So the zero of these shifts is unsure by about that much, and those from the blank were mostly more negative than the measured ones.", "threshold_shift_of_all_cells_V": {"mean": -0.496, "standard_error": 0.076, "cells": 128, "mean_from_the_stack_with_no_layer": -0.231}, "r2SCAN": {"vacuum_step_hafnia_less_silica_eV": -0.992, "slab_gap_eV": 4.002, "highest_filled_state_shares": {"Si": 0.04, "O": 0.94, "Hf": 0.0, "Ca": 0.01, "Sc": 0.0}, "lowest_empty_state_shares": {"Si": 0.0, "O": 0.33, "Hf": 0.25, "Ca": 0.01, "Sc": 0.4}, "threshold_shift_V": -0.548, "largest_force_left_eV_per_angstrom": 0.08, "dopants": {"Ca": {"effective_coordination_number": 4.97, "oxygen_bond_angstrom": 2.362, "share_of_its_oxygens_on_Si": 0.42, "share_of_its_oxygens_on_Hf": 0.63}, "Sc": {"effective_coordination_number": 4.48, "oxygen_bond_angstrom": 2.032, "share_of_its_oxygens_on_Si": 0.19, "share_of_its_oxygens_on_Hf": 0.81}}, "Si_O_Si_bridges": 44, "oxygens_on_one_Si": 9, "O_O_bonds": 0}, "structure_from_the_learned_potentials": {"cell_angstrom": [10.5, 10.5, 29.0], "elements": "Si O Si O O O O Si Si Si O Si Si O O O O O Si O O O Si Si O O Si O O Si Si O Si O O O O O Si O O Si O O O O O Si Si O O O O Si Si O O O O O O Si Si O O O O Si O Si O O O Hf Hf O Hf Hf O Hf Hf O O O O O O O O O Hf Hf Hf O O O O O O O Hf Hf Hf Hf O O O O Hf O O O Hf O O Hf O O O O O Hf O O O O O Hf O O O O Hf O Hf Hf Hf Hf O O O O O Hf O O Ca O Sc O Sc O O Ca Ca Ca O O O Sc O Sc", "tags": "111110010000110110011101010101100001001110000101001011000001110010111011222111211211211111222111121211121212111112122212112122121112111112111221111111111111111111", "positions_angstrom": [[6.379, 6.567, 9.786], [0.746, 10.105, 12.285], [1.867, 4.382, 10.89], [2.506, 2.852, 10.974], [7.023, 0.603, 9.436], [4.228, 0.771, 6.075], [3.615, 0.023, 8.43], [0.72, 6.934, 9.946], [8.544, 1.323, 6.191], [1.654, 8.799, 6.696], [7.317, 7.693, 6.173], [6.32, 3.353, 6.228], [7.211, 8.225, 12.196], [7.014, 3.012, 10.26], [10.498, 6.438, 8.617], [7.214, 7.112, 13.378], [7.309, 3.927, 12.776], [3.289, 8.769, 6.526], [4.272, 9.977, 7.045], [8.596, 9.176, 12.243], [3.07, 8.915, 11.908], [5.844, 9.125, 12.333], [1.027, 1.058, 5.907], [6.236, 2.024, 9.234], [3.034, 5.487, 8.092], [4.751, 1.864, 9.886], [7.544, 6.204, 6.815], [10.489, 8.093, 10.83], [8.376, 9.32, 8.056], [3.923, 2.217, 11.239], [6.403, 3.876, 11.485], [3.107, 3.1, 7.202], [0.102, 6.146, 7.037], [7.594, 2.522, 5.643], [7.888, 10.376, 5.776], [3.454, 0.882, 12.096], [9.104, 5.886, 6.508], [1.35, 9.315, 8.237], [4.364, 8.74, 12.934], [9.575, 0.023, 10.173], [0.704, 5.692, 10.982], [2.081, 4.222, 7.737], [1.308, 1.248, 7.512], [0.946, 4.78, 6.729], [2.177, 1.953, 5.128], [1.714, 4.401, 12.654], [8.712, 1.345, 7.836], [9.94, 9.51, 11.389], [7.343, 9.203, 6.776], [6.665, 4.953, 6.235], [4.059, 9.671, 14.222], [1.139, 9.95, 5.648], [6.554, 8.891, 15.72], [3.42, 6.283, 9.444], [8.544, 0.18, 8.96], [5.803, 9.532, 7.167], [6.145, 2.661, 7.706], [0.892, 7.412, 6.387], [7.179, 6.339, 8.394], [4.931, 3.261, 12.038], [1.402, 4.009, 9.224], [2.302, 10.328, 11.618], [2.012, 0.276, 8.624], [4.918, 3.121, 5.39], [3.286, 5.286, 10.728], [10.025, 1.533, 5.546], [1.801, 0.384, 10.19], [2.321, 7.602, 15.781], [6.174, 5.318, 10.787], [3.613, 2.255, 5.901], [4.858, 7.02, 9.398], [2.186, 6.135, 15.079], [2.091, 9.714, 22.023], [9.097, 8.042, 23.153], [0.358, 5.606, 21.544], [0.353, 8.992, 19.901], [9.096, 2.726, 20.948], [9.27, 2.71, 17.125], [9.106, 4.616, 22.05], [8.059, 1.341, 14.697], [5.619, 7.914, 19.394], [7.347, 6.797, 23.281], [5.699, 6.776, 17.694], [7.413, 1.142, 20.76], [5.595, 1.65, 22.727], [3.926, 8.962, 19.755], [3.732, 1.023, 16.803], [4.828, 5.361, 15.589], [9.091, 10.098, 14.922], [3.793, 1.136, 20.739], [3.838, 0.315, 22.56], [7.339, 0.314, 22.571], [5.594, 8.051, 23.146], [2.098, 9.795, 18.344], [3.861, 3.694, 20.512], [7.417, 6.094, 15.723], [9.009, 7.302, 17.553], [3.849, 9.237, 23.863], [7.283, 9.058, 19.666], [9.097, 1.646, 22.743], [7.262, 0.496, 18.785], [0.417, 0.333, 18.849], [3.833, 5.902, 17.295], [3.857, 5.609, 21.543], [9.97, 5.229, 14.154], [2.096, 1.65, 22.725], [7.391, 6.444, 19.643], [2.086, 7.143, 21.346], [2.14, 2.475, 16.812], [5.557, 9.904, 17.941], [9.072, 1.826, 18.985], [4.465, 7.181, 13.417], [2.109, 2.71, 20.909], [5.608, 4.623, 22.04], [2.865, 4.219, 17.45], [0.336, 0.312, 22.57], [5.588, 7.142, 21.34], [3.847, 6.795, 23.284], [8.128, 3.22, 15.517], [0.343, 9.232, 23.871], [0.379, 1.204, 16.968], [3.868, 0.373, 18.799], [7.336, 9.235, 23.872], [3.766, 6.362, 19.441], [2.106, 4.62, 22.042], [0.348, 6.791, 23.29], [7.339, 3.692, 20.511], [7.362, 5.607, 21.543], [0.356, 3.695, 20.485], [6.121, 1.036, 14.529], [0.413, 3.643, 16.358], [5.596, 9.715, 22.011], [5.786, 7.098, 15.107], [9.163, 9.795, 18.226], [5.106, 10.397, 15.727], [9.133, 8.0, 19.469], [5.596, 2.694, 20.917], [2.093, 8.046, 23.152], [2.107, 2.306, 14.837], [7.799, 0.977, 16.782], [0.36, 1.16, 20.742], [9.1, 7.139, 21.345], [9.091, 9.71, 22.026], [2.076, 7.956, 19.417], [8.904, 4.419, 18.002], [3.93, 7.854, 16.093], [0.32, 5.598, 17.442], [2.249, 7.388, 9.668], [0.582, 3.485, 14.156], [0.379, 6.44, 19.585], [7.59, 5.825, 17.696], [2.117, 1.839, 18.91], [1.307, 8.608, 15.112], [0.822, 6.616, 13.217], [0.768, 0.264, 14.685], [3.714, 4.911, 13.623], [9.835, 1.97, 13.861], [7.199, 7.66, 10.659], [2.032, 7.149, 17.433], [8.105, 4.936, 14.265], [5.623, 1.728, 19.046], [8.464, 9.102, 16.413]]}, "structure_after_r2SCAN": {"cell_angstrom": [10.5, 10.5, 29.0], "elements": "Si O Si O O O O Si Si Si O Si Si O O O O O Si O O O Si Si O O Si O O Si Si O Si O O O O O Si O O Si O O O O O Si Si O O O O Si Si O O O O O O Si Si O O O O Si O Si O O O Hf Hf O Hf Hf O Hf Hf O O O O O O O O O Hf Hf Hf O O O O O O O Hf Hf Hf Hf O O O O Hf O O O Hf O O Hf O O O O O Hf O O O O O Hf O O O O Hf O Hf Hf Hf Hf O O O O O Hf O O Ca O Sc O Sc O O Ca Ca Ca O O O Sc O Sc", "tags": "111110010000110110011101010101100001001110000101001011000001110010111011222111211211211111222111121211121212111112122212112122121112111112111221111111111111111111", "positions_angstrom": [[6.413, 6.6, 9.784], [0.797, 10.145, 12.256], [1.978, 4.469, 10.888], [2.534, 2.923, 11.078], [7.028, 0.615, 9.452], [4.228, 0.771, 6.075], [3.615, 0.023, 8.43], [0.762, 6.959, 9.915], [8.544, 1.323, 6.191], [1.654, 8.799, 6.696], [7.317, 7.693, 6.173], [6.32, 3.353, 6.228], [7.272, 8.308, 12.094], [7.045, 3.036, 10.243], [10.498, 6.438, 8.617], [7.285, 7.168, 13.246], [7.438, 3.92, 12.762], [3.289, 8.769, 6.526], [4.272, 9.977, 7.045], [8.651, 9.234, 12.191], [3.129, 8.979, 11.926], [5.921, 9.221, 12.228], [1.027, 1.058, 5.907], [6.248, 2.043, 9.239], [3.034, 5.487, 8.092], [4.755, 1.911, 9.889], [7.544, 6.204, 6.815], [10.561, 8.139, 10.794], [8.376, 9.32, 8.056], [3.964, 2.282, 11.26], [6.488, 3.908, 11.487], [3.107, 3.1, 7.202], [0.102, 6.146, 7.037], [7.594, 2.522, 5.643], [7.888, 10.376, 5.776], [3.481, 0.94, 12.1], [9.104, 5.886, 6.508], [1.35, 9.315, 8.237], [4.471, 8.871, 12.916], [9.614, 0.052, 10.14], [0.786, 5.726, 10.948], [2.081, 4.222, 7.737], [1.308, 1.248, 7.512], [0.946, 4.78, 6.729], [2.177, 1.953, 5.128], [1.963, 4.666, 12.645], [8.712, 1.345, 7.836], [10.002, 9.547, 11.358], [7.343, 9.203, 6.776], [6.665, 4.953, 6.235], [4.266, 9.89, 14.158], [1.139, 9.95, 5.648], [6.77, 9.134, 15.545], [3.469, 6.322, 9.393], [8.544, 0.18, 8.96], [5.803, 9.532, 7.167], [6.145, 2.661, 7.706], [0.892, 7.412, 6.387], [7.179, 6.339, 8.394], [5.015, 3.298, 12.04], [1.467, 3.989, 9.24], [2.35, 10.379, 11.6], [2.012, 0.276, 8.624], [4.918, 3.121, 5.39], [3.401, 5.313, 10.646], [10.025, 1.533, 5.546], [1.835, 0.442, 10.184], [2.525, 7.863, 15.727], [6.27, 5.373, 10.825], [3.613, 2.255, 5.901], [4.905, 7.057, 9.366], [2.348, 6.35, 15.147], [2.382, 10.081, 21.873], [9.388, 8.409, 23.003], [0.649, 5.973, 21.395], [0.618, 9.375, 19.772], [9.389, 3.093, 20.798], [9.52, 3.042, 16.963], [9.397, 4.983, 21.9], [8.286, 1.711, 14.511], [5.91, 8.264, 19.24], [7.638, 7.164, 23.131], [5.973, 7.118, 17.54], [7.695, 1.512, 20.607], [5.886, 2.017, 22.577], [4.222, 9.328, 19.603], [3.99, 1.367, 16.653], [5.056, 5.547, 15.629], [9.297, 10.434, 14.764], [4.088, 1.504, 20.59], [4.129, 0.682, 22.41], [7.63, 0.681, 22.422], [5.885, 8.418, 22.996], [2.376, 10.162, 18.215], [4.156, 4.059, 20.364], [7.637, 6.308, 15.59], [9.249, 7.64, 17.382], [4.14, 9.604, 23.713], [7.56, 9.423, 19.517], [9.388, 2.013, 22.593], [7.546, 0.849, 18.642], [0.681, 0.692, 18.709], [4.053, 6.214, 17.259], [4.149, 5.976, 21.393], [10.154, 5.552, 13.908], [2.387, 2.017, 22.575], [7.679, 6.81, 19.492], [2.377, 7.51, 21.196], [2.408, 2.84, 16.712], [5.843, 10.257, 17.774], [9.361, 2.155, 18.832], [4.566, 7.34, 13.44], [2.401, 3.078, 20.766], [5.899, 4.99, 21.89], [2.98, 4.594, 17.462], [0.628, 0.679, 22.42], [5.879, 7.509, 21.191], [4.138, 7.162, 23.134], [8.417, 3.554, 15.352], [0.634, 9.599, 23.722], [0.686, 1.536, 16.801], [4.154, 0.735, 18.654], [7.628, 9.602, 23.722], [4.079, 6.72, 19.334], [2.398, 4.987, 21.892], [0.639, 7.158, 23.14], [7.631, 4.059, 20.357], [7.653, 5.974, 21.393], [0.648, 4.066, 20.329], [6.353, 1.313, 14.382], [0.654, 3.963, 16.223], [5.887, 10.082, 21.861], [5.967, 7.299, 15.059], [9.442, 10.136, 18.067], [5.364, 10.685, 15.592], [9.415, 8.342, 19.303], [5.891, 3.057, 20.774], [2.384, 8.413, 23.002], [2.544, 2.91, 14.734], [8.059, 1.31, 16.614], [0.641, 1.534, 20.597], [9.391, 7.506, 21.195], [9.382, 10.077, 21.876], [2.341, 8.361, 19.304], [9.171, 4.73, 17.868], [4.137, 8.076, 16.029], [0.62, 5.891, 17.349], [2.293, 7.42, 9.634], [0.768, 3.83, 14.086], [0.63, 6.82, 19.454], [7.86, 6.142, 17.551], [2.396, 2.184, 18.782], [1.555, 8.861, 14.986], [1.229, 6.85, 13.108], [0.975, 0.518, 14.601], [3.876, 4.719, 13.857], [10.145, 2.242, 13.755], [7.258, 7.732, 10.574], [2.241, 7.518, 17.385], [8.287, 5.261, 14.039], [5.908, 2.09, 18.89], [8.665, 9.451, 16.262]]}, "run_times": ["melt and quench of 2 cells with the learned potential PET-MAD, 64 runs (162 atoms): 2,606 to 8,072 s each on 4 vCPUs (AMD EPYC, Intel Xeon).", "r²SCAN relaxation, 128 runs (162 atoms): 84 to 991 s each on 16 vCPUs (AMD EPYC, Intel Xeon).", "HSE06 single point, 4 runs (162 atoms): 425 to 813 s each on 16 vCPUs (AMD EPYC, Intel Xeon)."]}